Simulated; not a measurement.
{"film": "amorphous Ta₂O₅", "guest": "Rh", "charge": "+2", "method": "Plane-wave PAW DFT in our DFT code, at Γ, in fixed periodic cells with one added atom of the guest. Many starts were proposed by a learned potential, and r²SCAN found every structure here, with a cutoff of 330 eV, coarse grids and a held total spin. Energies are single points at those structures, with a free spin and the program's search for lower electronic states, in r²SCAN, r²SCAN+rVV10 and PBEsol at 570 eV, and in HSE06 and DD-PBE0 at 510 eV. (The cutoffs are smooth, and the program's warnings quote their upper ends, 10% higher.) Another method may prefer another site, spin or path than r²SCAN's. DD-PBE0 is PBE0 with 1/ε∞ of exact exchange, here 0.23. A full shell with a wide gap was tested for a magnetic state only in r²SCAN. There is no spin–orbit coupling, and no thermal or zero-point term. A cell's highest filled and lowest empty Kohn–Sham levels are given where they lie at the guest, shifted for its images, which can put them outside the gap.", "cells": "The film is modelled by 6 periodic cells, with no surface, which were chosen from 8 for a low energy and a wide gap. First the learned potential PET-MAD-S 1.6 quenched them from the melt at a median rate of about 70 K/ps, with springs to keep hot anions from pairing. r²SCAN, in an earlier build of our DFT code, then aged each by keeping whichever of over 100 local disturbances lowered it, and r²SCAN+rVV10 relaxed it to zero stress. This record uses 3 of them.", "check_against_measurements": "This film and charge haven't been checked. In the method's main check, which it missed, singly charged ions' barriers in SiO₂ and As₂Se₃ were about a quarter too low. Six looser comparisons were from 56% too low to 31% too high, and four disputed or doubtful measurements were missed by factors of 2 to 9.", "known_errors": "Cells' barriers scatter by a median 21% of their mean. A missed chain leaves a barrier too high, and a missed site too low. Searched twice as hard from another seed, 11 barriers under 2.8 eV moved by a mean of 7% (37% at worst). Higher ones are usually too high: 11 moved by a mean of 12% (39% at worst), mostly downwards. The RPA, at r²SCAN's structures, differed from 113 full shells' barriers by a mean of 4%, and VASP's r²SCAN from 14 barriers by 1%. In cells four times as large, 9 barriers at charge +1 moved by a mean of 1.4%, and 3 other saddles weren't found again. Real films have rarer and deeper traps, and other defects, than a few small cells do.", "film_alone": {"atoms_in_a_cell": {"O": 75, "Ta": 30}, "density_g_per_cm3": 7.82, "r²SCAN_permittivity_at_Γ_as_a_median_of_three_cells": {"static": 22.33, "optical": 4.35}, "gap_at_Γ_eV": {"r²SCAN": 3.74, "r²SCAN+rVV10": 3.73, "PBEsol": 3.27, "HSE06": 4.81, "DD-PBE0": 5.39}}, "definitions": "A cell's barrier is the highest top on the lowest chain of hops found that takes the guest from its lowest site to a site at least 10 Å away, and counts from the lowest site. The search, in r²SCAN, pulled the guest from the low sites in many directions, ran elastic bands between some of them, converged the saddles that mattered, and relaxed to both sides of each. The other methods were run only at the first site and r²SCAN's one or two highest tops, so they can miss their own highest. It's that atom's own barrier, with no field and no other defect. The charge is the whole cell's, and the barrier has no correction for its images. The film's strain energy is that of its atoms as they stand, with the guest taken away, over the untouched film. Its lasting change compares the last site with the first, each emptied and relaxed. Two of the film's atoms count as bonded up to 0.33 Å over their covalent radii's sum, unless both are Si, Ge, B or P and they share two or more N, O or C neighbours. A bond is listed as broken or made only if their distance also changes by over 0.5 Å, and a metal's contacts with metals, Si or Ge aren't listed.", "this_charge's_mean_energy_over_the_stablest_at_mid-gap_eV": {"r²SCAN": 0.0, "HSE06": 0.08}, "mean_barrier_eV": {"r²SCAN": 1.75, "r²SCAN+rVV10": 1.76, "PBEsol": 1.86, "HSE06": 1.82, "DD-PBE0": 1.82}, "methods_spread_percent_of_r²SCAN's": 6, "methods_agree_on_the_cells'_order": true, "rates": {"about": "log₁₀ of the rate a second of such a move, from each method's mean barrier, with an assumed prefactor of 10¹³ a second, no field, and the film and the charge unchanged. An error of 0.2 eV is 1.5 powers of ten at 400 °C.", "100 °C": {"r²SCAN": -10.6, "r²SCAN+rVV10": -10.8, "PBEsol": -12.1, "HSE06": -11.6, "DD-PBE0": -11.6, "r²SCAN's_slowest_and_fastest_cells": [-14.6, -7.1]}, "400 °C": {"r²SCAN": -0.1, "r²SCAN+rVV10": -0.2, "PBEsol": -0.9, "HSE06": -0.6, "DD-PBE0": -0.6, "r²SCAN's_slowest_and_fastest_cells": [-2.3, 1.8]}}, "by_cell": {"cell 1": {"search": "172 pulls and 11 bands met 101 sites and 26 converged saddles, in 5,656 force calls, of which the last 3,928 gained little or nothing.", "barrier_eV": {"r²SCAN": 1.72, "r²SCAN+rVV10": 1.72, "PBEsol": 1.91, "HSE06": 1.78, "DD-PBE0": 1.78}, "r²SCAN": {"lowest_site": {"film's_bonds_changed": "none", "neighbours_Å": "O 1.96, O 2.04, O 2.12, O 2.13, O 2.46", "guest's_Bader_charge_e": 1.08, "cell's_moment_μB": 1.0, "guest's_Hirshfeld_moment_μB": 0.83, "highest_filled_level": {"over_the_film's_valence_edge_eV": 0.83, "share_on_the_guest": 0.71}, "lowest_empty_level": {"over_the_film's_valence_edge_eV": 2.56, "share_on_the_guest": 0.72}, "film's_strain_energy_eV": 1.96}, "highest_top": {"distance_from_the_lowest_site_Å": 5.4, "film's_bonds_changed_since_then": "none", "neighbours_Å": "O 1.96, O 2.01, O 2.11, O 2.26, O 2.58, O 2.67", "guest's_Bader_charge_e": 0.96, "cell's_moment_μB": 1.0, "guest's_Hirshfeld_moment_μB": 0.74, "highest_filled_level": {"over_the_film's_valence_edge_eV": 1.17, "share_on_the_guest": 0.52}, "lowest_empty_level": {"over_the_film's_valence_edge_eV": 2.23, "share_on_the_guest": 0.53}, "film's_strain_energy_eV": 2.58, "atoms_within_3.6_Å_of_the_guest_xyz": "O -0.99 -1.59 0.58; O -0.49 -0.90 -1.73; O -0.35 2.08 -0.07; O 2.09 0.85 -0.07; O 1.72 -1.88 -0.38; O -1.60 0.63 2.04; Ta -2.25 1.47 0.47; Ta -0.18 -2.79 -0.91; Ta -0.97 -1.19 2.55; O -2.37 1.18 -1.43; O 0.75 -0.14 2.97; Ta 1.46 2.81 -0.09; Ta 3.02 -0.67 -0.79; Ta -2.19 -0.11 -2.76"}, "hops": [{"top_eV": 1.05, "neighbours_at_the_top_Å": "O 1.97, O 2.00, O 2.18, O 2.30", "next_site_eV": 0.5, "neighbours_there_Å": "O 2.01, O 2.03, O 2.04, O 2.11, O 2.60, O 2.60", "guest_moves_Å": 2.7, "film's_largest_move_Å": 0.4, "lesser_sites_passed": 2}, {"top_eV": 1.54, "neighbours_at_the_top_Å": "O 2.02, O 2.02, O 2.03, O 2.10, O 2.51", "next_site_eV": 0.85, "neighbours_there_Å": "O 2.04, O 2.06, O 2.10, O 2.10, O 2.32, O 2.32", "guest_moves_Å": 1.8, "film's_largest_move_Å": 0.5}, {"top_eV": 1.52, "neighbours_at_the_top_Å": "O 1.98, O 2.06, O 2.09, O 2.19, O 2.67, O 2.67", "next_site_eV": 0.58, "neighbours_there_Å": "O 2.01, O 2.03, O 2.12, O 2.13, O 2.39", "guest_moves_Å": 2.3, "film's_largest_move_Å": 0.4, "lesser_sites_passed": 1}, {"top_eV": 1.22, "neighbours_at_the_top_Å": "O 2.00, O 2.06, O 2.08, O 2.10, O 2.63, O 2.66", "next_site_eV": 0.48, "neighbours_there_Å": "O 2.01, O 2.05, O 2.06, O 2.06, O 2.51", "guest_moves_Å": 1.7, "film's_largest_move_Å": 0.5}, {"top_eV": 1.72, "neighbours_at_the_top_Å": "O 1.96, O 2.01, O 2.11, O 2.26, O 2.58, O 2.67", "next_site_eV": 0.64, "neighbours_there_Å": "O 2.01, O 2.07, O 2.10, O 2.22, O 2.36", "guest_moves_Å": 3.2, "film's_largest_move_Å": 0.3, "lesser_sites_passed": 4}, {"top_eV": 1.66, "neighbours_at_the_top_Å": "O 2.00, O 2.11, O 2.26, O 2.67", "next_site_eV": 0.73, "neighbours_there_Å": "O 2.08, O 2.14, O 2.15, O 2.19, O 2.49", "guest_moves_Å": 2.4, "film's_largest_move_Å": 0.3, "lesser_sites_passed": 1}], "film's_bonds_changed_at_the_end": "none", "lasting_change_in_the_film_eV": 0.0}}, "cell 2": {"search": "319 pulls and 28 bands met 115 sites and 25 converged saddles, in 9,563 force calls, of which the last 3,993 gained little or nothing.", "barrier_eV": {"r²SCAN": 2.04, "r²SCAN+rVV10": 2.05, "PBEsol": 2.1, "HSE06": 2.1, "DD-PBE0": 2.1}, "r²SCAN": {"lowest_site": {"film's_bonds_changed": "none", "neighbours_Å": "O 2.00, O 2.01, O 2.11, O 2.13, O 2.44", "guest's_Bader_charge_e": 1.04, "cell's_moment_μB": 1.0, "guest's_Hirshfeld_moment_μB": 0.81, "highest_filled_level": {"over_the_film's_valence_edge_eV": 0.89}, "lowest_empty_level": {"over_the_film's_valence_edge_eV": 2.58, "share_on_the_guest": 0.67}, "film's_strain_energy_eV": 1.95, "atoms_within_3.6_Å_of_the_guest_xyz": "O 0.28 0.98 -1.73; O -1.31 1.46 0.46; O 1.27 -1.31 -1.06; O -0.48 -0.81 1.91; O 1.74 1.00 1.38; O -2.03 -1.58 -0.91; Ta -1.46 0.78 2.23; Ta -0.47 -2.21 -1.86; Ta -0.67 2.82 -1.13; O 0.11 -3.11 0.05; O 2.84 0.98 -0.96; Ta 1.96 0.14 -2.57; O 1.10 3.14 -0.36; Ta -0.59 -2.87 1.88; O 0.34 -1.18 -3.29; O -0.06 2.17 2.76; Ta 2.13 -2.79 0.21; O 1.47 -2.45 2.07"}, "highest_top": {"distance_from_the_lowest_site_Å": 8.4, "film's_bonds_changed_since_then": "none", "neighbours_Å": "O 1.99, O 2.02, O 2.11, O 2.36", "guest's_Bader_charge_e": 1.03, "cell's_moment_μB": 1.0, "guest's_Hirshfeld_moment_μB": 0.82, "highest_filled_level": {"over_the_film's_valence_edge_eV": 0.46, "share_on_the_guest": 0.72}, "lowest_empty_level": {"over_the_film's_valence_edge_eV": 1.8, "share_on_the_guest": 0.56}, "film's_strain_energy_eV": 2.1, "atoms_within_3.6_Å_of_the_guest_xyz": "O -0.61 1.29 1.38; O 1.84 0.76 0.32; O 0.27 -2.06 -0.37; O -1.59 -0.05 -1.74; Ta -0.72 -1.69 -1.96; O 0.91 -0.87 -2.58; Ta 1.22 1.67 2.16; O -2.82 -0.12 1.18; O 1.85 -0.10 2.60; Ta 3.03 -0.71 1.08; Ta -2.55 1.88 0.93; O 3.01 -1.37 -0.81; O 2.15 -2.36 1.40"}, "hops": [{"top_eV": 1.74, "neighbours_at_the_top_Å": "O 1.93, O 2.08, O 2.09, O 2.12, O 2.42, Ta 2.55", "next_site_eV": 0.41, "neighbours_there_Å": "O 2.07, O 2.08, O 2.10, O 2.11, O 2.24, O 2.45", "guest_moves_Å": 2.5, "film's_largest_move_Å": 0.4, "lesser_sites_passed": 4}, {"top_eV": 1.47, "neighbours_at_the_top_Å": "O 2.02, O 2.03, O 2.06, O 2.38", "next_site_eV": 0.83, "neighbours_there_Å": "O 1.99, O 2.03, O 2.16, O 2.16", "guest_moves_Å": 1.4, "film's_largest_move_Å": 0.5}, {"top_eV": 1.62, "neighbours_at_the_top_Å": "O 1.98, O 2.15, O 2.22, O 2.38, O 2.46, O 2.64, Ta 2.72", "next_site_eV": 0.79, "neighbours_there_Å": "O 2.04, O 2.07, O 2.07, O 2.18, O 2.34", "guest_moves_Å": 1.3, "film's_largest_move_Å": 0.6}, {"top_eV": 1.69, "neighbours_at_the_top_Å": "O 2.02, O 2.04, O 2.18, O 2.21, O 2.30", "next_site_eV": 0.56, "neighbours_there_Å": "O 2.04, O 2.06, O 2.09, O 2.12, O 2.39", "guest_moves_Å": 3.5, "film's_largest_move_Å": 0.3, "lesser_sites_passed": 3}, {"top_eV": 1.29, "neighbours_at_the_top_Å": "O 1.96, O 2.20, O 2.23, O 2.32, O 2.34, O 2.38", "next_site_eV": 0.57, "neighbours_there_Å": "O 2.02, O 2.06, O 2.07, O 2.09, O 2.58", "guest_moves_Å": 1.3, "film's_largest_move_Å": 0.3, "lesser_sites_passed": 1}, {"top_eV": 2.04, "neighbours_at_the_top_Å": "O 1.99, O 2.02, O 2.11, O 2.36", "next_site_eV": 0.57, "neighbours_there_Å": "O 2.00, O 2.08, O 2.20, O 2.43", "guest_moves_Å": 4.7, "film's_largest_move_Å": 0.5, "lesser_sites_passed": 2}], "film's_bonds_changed_at_the_end": {"broken": {"Ta–O": 1}, "made": {"Ta–O": 2}}, "lasting_change_in_the_film_eV": 0.0}}, "cell 3": {"search": "358 pulls and 25 bands met 129 sites and 35 converged saddles, in 11,491 force calls, of which the last 4,161 gained little or nothing.", "barrier_eV": {"r²SCAN": 1.49, "r²SCAN+rVV10": 1.51, "PBEsol": 1.58, "HSE06": 1.58, "DD-PBE0": 1.57}, "r²SCAN": {"lowest_site": {"film's_bonds_changed": "none", "neighbours_Å": "O 1.96, O 2.01, O 2.09, O 2.20, O 2.37, O 2.52", "cell's_moment_μB": 1.0, "highest_filled_level": {"over_the_film's_valence_edge_eV": 1.2, "share_on_the_guest": 0.67}, "lowest_empty_level": {"over_the_film's_valence_edge_eV": 3.05, "share_on_the_guest": 0.64}, "film's_strain_energy_eV": 1.89}, "highest_top": {"distance_from_the_lowest_site_Å": 5.6, "film's_bonds_changed_since_then": {"broken": {"Ta–O": 1}}, "neighbours_Å": "O 2.05, O 2.09, O 2.10, O 2.33", "guest's_Bader_charge_e": 1.07, "cell's_moment_μB": 1.0, "guest's_Hirshfeld_moment_μB": 0.84, "highest_filled_level": {"over_the_film's_valence_edge_eV": 0.6, "share_on_the_guest": 0.71}, "lowest_empty_level": {"over_the_film's_valence_edge_eV": 1.91, "share_on_the_guest": 0.57}, "film's_strain_energy_eV": 2.47, "atoms_within_3.6_Å_of_the_guest_xyz": "O 1.18 -1.34 -1.01; O 1.10 -1.05 1.43; O 0.79 1.68 0.98; O -1.50 1.03 -1.44; O -2.31 1.22 0.94; Ta -0.91 1.98 2.02; O -0.84 0.30 2.94; Ta 0.88 -2.84 0.79; O -1.12 -1.37 -2.71; O -0.89 -2.63 1.85; O -0.13 -3.35 -0.73; Ta 2.74 -0.64 -1.98; Ta -3.36 0.64 -0.64"}, "hops": [{"neighbours_at_the_top_Å": "O 1.94, O 1.95, O 2.13, O 2.33, O 2.51", "neighbours_there_Å": "O 1.98, O 2.04, O 2.09, O 2.15", "guest_moves_Å": 3.0, "film's_largest_move_Å": 0.5, "lesser_sites_passed": 2}, {"neighbours_at_the_top_Å": "O 1.97, O 2.09, O 2.10, O 2.14", "neighbours_there_Å": "O 1.97, O 1.97, O 2.04, O 2.09", "guest_moves_Å": 2.3, "film's_largest_move_Å": 0.6, "lesser_sites_passed": 2}, {"top_is": "the highest point of a pull or a band, as no saddle converged", "neighbours_at_the_top_Å": "O 1.93, O 1.96, O 2.15, O 2.17", "neighbours_there_Å": "O 1.98, O 2.05, O 2.07, O 2.50", "guest_moves_Å": 1.4, "film's_largest_move_Å": 0.7}, {"neighbours_at_the_top_Å": "O 2.05, O 2.09, O 2.10, O 2.33", "neighbours_there_Å": "O 1.99, O 2.05, O 2.15, O 2.29, O 2.39, O 2.55", "guest_moves_Å": 2.0, "film's_largest_move_Å": 0.9, "lesser_sites_passed": 2}, {"neighbours_at_the_top_Å": "O 1.99, O 2.09, O 2.17, O 2.24, O 2.67", "neighbours_there_Å": "O 2.02, O 2.06, O 2.08, O 2.13, O 2.29", "guest_moves_Å": 1.8, "film's_largest_move_Å": 0.5, "lesser_sites_passed": 1}, {"neighbours_at_the_top_Å": "O 2.01, O 2.04, O 2.09, O 2.38, O 2.67", "neighbours_there_Å": "O 2.00, O 2.00, O 2.12, O 2.44", "guest_moves_Å": 3.9, "film's_largest_move_Å": 0.6, "lesser_sites_passed": 1}], "film's_bonds_changed_at_the_end": {"broken": {"Ta–O": 1}}, "lasting_change_in_the_film_eV": 0.0}}}, "run_times": ["further relaxations at one charge, in r²SCAN at the searches' cutoff, in our DFT code, 3 runs (106 atoms): 137 to 179 s each on one H100.", "a stretch of the search for hops, in r²SCAN at the searches' cutoff, in our DFT code, 4 runs (106 atoms): 1,228 to 2,812 s each on one H100.", "bands that could complete a lower chain, in r²SCAN at the searches' cutoff, in our DFT code, 4 runs (106 atoms): 97 to 282 s each on one H100.", "single points in r²SCAN, with the search for lower states, in our DFT code, 9 runs (105 to 106 atoms): 167 to 1,708 s each on 8 vCPUs (AMD EPYC, AMD EPYC 9755, Intel Xeon, Intel Xeon 6975P-C).", "single points in r²SCAN, then r²SCAN+rVV10, then PBEsol, with the search for lower states, in our DFT code, 8 runs (106 atoms): 275 to 754 s each on 8 vCPUs (AMD EPYC, AMD EPYC 9755).", "single points in HSE06, then DD-PBE0, with the search for lower states, in our DFT code, 8 runs (106 atoms): 36 to 66 s each on one H100.", "relaxations of the film with the guest taken out, in r²SCAN at the searches' cutoff, in our DFT code, 3 runs (105 atoms): 321 to 398 s each on 4 vCPUs (Intel Xeon)."]}